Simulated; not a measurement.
{"formula": "SrCa4Sn15", "space_group": "P4/mmm", "property": "plasma frequency and Fermi velocity", "method": {"name": "r²SCAN", "program": "The DFT code and BoltzTraP2 26.3.1", "known_error": "In our tests on 28 metals, its plasma frequencies missed the measured ones by 13% in the median and were mostly too high, most of all in the magnets Fe and FeSn, at 1.7 and 2.6 times the measured."}, "notes": ["The sums over the Fermi surface are at 300 K, without spin–orbit coupling. The plasma frequency is Drude's, unscreened. All electrons are taken to have one mean free path λ, which isn't calculated. Correlations that make electrons heavier are left out.", "The remaining notes are on the crystal's structure and ground state.", "r²SCAN puts grey tin, the reference for Sn, about 0.1 eV per atom too far below white tin, the metal (against the real difference in Mehl et al., arXiv:2010.07168). So a metal's formation energy can be about 0.1 eV too high for each Sn atom, as our fit to measured intermetallics also finds, with a wide scatter. That changes its energy above the hull only where elemental Sn is a competing phase."], "caution": "Some of these results are doubtful; see the notes after them.", "values": {"plasma_frequency_eV": 4.58, "rms_fermi_velocity_1e5_m_per_s": 9.04, "resistivity_times_mean_free_path_1e-16_ohm_m2": 22.9, "lowest_plasma_frequency_eV": 4.52, "highest_plasma_frequency_eV": 4.62, "resistivity_times_mean_free_path_along_best_axis_1e-16_ohm_m2": 22.5, "resistivity_times_mean_free_path_along_worst_axis_1e-16_ohm_m2": 23.7}, "structure": {"cell": {"a": 4.76, "c": 23.787}, "sites": [["Sr", "1a", 0, 0, 0], ["Ca", "2g", 0, 0, 0.2025], ["Ca", "2g", 0, 0, 0.4008], ["Sn", "1c", 0.5, 0.5, 0], ["Sn", "2e", 0, 0.5, 0.5], ["Sn", "2h", 0.5, 0.5, 0.2026], ["Sn", "2h", 0.5, 0.5, 0.401], ["Sn", "4i", 0, 0.5, 0.1037], ["Sn", "4i", 0, 0.5, 0.3018]], "relaxed_in": "r²SCAN", "starting_structure": "a calculated one from the Alexandria database"}, "ground_state": {"method": "r²SCAN", "program": "dft", "energy_above_hull_meV_per_atom": 60, "magnetic_order": "none"}, "notes_on_the_results": {"notes": ["The plasma frequency is 4.62 eV in the ab plane and 4.52 along c, with a root mean square of 4.58. On their own k-mesh, these sums have 0.26 states per eV and atom at the Fermi level.", "The resistivity times λ is 22.5 × 10⁻¹⁶ Ω m² in the ab plane and 23.7 along c, with a harmonic mean of 22.9.", "A check of the slopes at some points suggests that the interpolation makes the plasma frequency about 6% too low."]}, "run_times": {"this_property": ["r²SCAN single point with band energies, 28 runs (20 atoms, 98 k-points): from 15 s (bands at 28 k-points) to 6.4 min (bands at 320 k-points) on 16 vCPUs, summing to 66 min.", "BoltzTraP2, band interpolation and Boltzmann transport, 6 runs (20 atoms, 10 bands): from 6 s (28 irreducible k-points) to 46 s (1,890 irreducible k-points) on 4 vCPUs (AMD EPYC), summing to 99 s.", "BoltzTraP2, band interpolation and Boltzmann transport, 2 runs (20 atoms, 10 bands): 2.7 min (5,046 irreducible k-points) and 20 min (13,940 irreducible k-points) on 32 vCPUs.", "Together these used 30 vCPU-hours."]}}